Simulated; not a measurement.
{"formula": "CoTa2O6", "space_group": "P4_2/mnm", "property": "the electronic and static permittivities, Born charges and optical vibrations at Γ", "method": {"name": "the dielectric response, starting from the crystal as relaxed in r²SCAN", "program": "our DFT code", "run_in": "r²SCAN, with HSE06's ε∞", "by_quantity": ["birefringence: HSE06, on the structure from r²SCAN, of the electrons alone, at long wavelengths; in size", "electronic permittivity: HSE06, on the structure from r²SCAN", "refractive index: HSE06, on the structure from r²SCAN, of the electrons alone, at long wavelengths"], "in_general": "Perturbation theory gives the electronic permittivity and, except in most magnets, the Born charges. Where it can't take the ground state's functional, another stands in. Harmonic vibrations give the ions' part. Against measurements, r²SCAN's electronic permittivity was typically 5% off (HSE06's 2%), at worst 31% high or 66% low, and the top frequency 3%. Across 120 crystals, r²SCAN's static permittivity was typically 4% off below 20, and 21% above. Our DFT code gives the electrons' response and force constants. A repeat uses VASP. Our own scripts take slopes where runs give only forces or Berry phases, impose symmetry and sum rules, find the modes, and apply Gonze and Lee's formulas."}, "caution": "Some of these results are doubtful; see the notes after them.", "structure": {"cell": {"a": 4.747, "c": 9.118}, "sites": [["Co", "2a", 0, 0, 0], ["Ta", "4e", 0, 0, 0.3306], ["O", "4f", 0.3102, 0.3102, 0], ["O", "8j", 0.2955, 0.2955, 0.3244]], "relaxed_in": "r²SCAN", "starting_structure": "a measured one from the Crystallography Open Database"}, "values": {"electronic_permittivity": "4.84 (in HSE06, on the structure from r²SCAN)", "static_permittivity": 31.1, "refractive_index": "2.2 (in HSE06, on the structure from r²SCAN)", "birefringence": "0.08 (in HSE06, on the structure from r²SCAN)", "lowest_optical_vibration_at_Γ_in_cm⁻¹": "34 (in r²SCAN)", "highest_vibration_at_Γ_without_the_longitudinal_shift_in_cm⁻¹": "881 (in r²SCAN)", "highest_vibration_at_Γ_with_the_longitudinal_shift_in_cm⁻¹": 881}, "notes_on_the_results": {"notes": ["Our DFT code calculated the vibrations at Γ and the Born charges in r²SCAN, from the forces and the Berry phases with atoms moved, for the relaxed crystal, in its magnetic order and averaged over that order's domains. Perturbation theory here doesn't take that functional with spin, so the electronic permittivity is HSE06's, on the same structure. The field's k-mesh was a little too coarse. So the response is corrected by half of the change that PBEsol+U shows from that mesh to a converged one, since HSE06's electronic permittivity changed by about that share in our tests. Uncorrected, its mean is 4.79. In our tests HSE06's electronic permittivity was 5% below the measured one in MnO, and 7 to 25% below PBEsol+U's in four oxides.", "Electronic permittivity ε∞, with the ions held: 4.72 in the plane of a and b and 5.08 along c, with a mean of 4.84. Well below the gap and above the vibrations, the mean gives a refractive index of 2.200, and the birefringence is 0.080, with the higher index for a field along c.", "Born charges in e, as means over directions: Co +2.29 (principal values +1.89, +2.04 and +2.92), Ta +7.43 (principal values +6.29, +7.99 and +8.01), O1 −2.75 (principal values −3.95, −3.04 and −1.25), O2 −2.91 (principal values −5.26, −2.18 and −1.30).", "Static permittivity, with the ions free and the cell held: 31.0 in the plane of a and b and 31.4 along c, with a mean of 31.1. Of the 26.3 that the ions add to the mean, 13.5 comes from the vibration at 218 cm⁻¹ (kinetic energy 69% O, 18% Ta and 13% Co) and 7.87 from that at 283 cm⁻¹ (78% O and 13% Co). The lowest vibration that adds 0.1 or more is at 129 cm⁻¹ (60% Co and 35% Ta), and adds 0.22. The polar vibrations' mean frequency, weighted by what each adds and taken over inverse squares, is 245 cm⁻¹.", "Optical vibrations at Γ, without the longitudinal shift, run from 34 to 881 cm⁻¹, and number 51. The lowest one's kinetic energy is 99% Ta, and the highest one's 99% O. With the field that a long polar wave brings, the polar vibrations reach 869 cm⁻¹ at most, so the highest frequency is still the 881 of one that isn't polar.", "For comparison, the crystal was relaxed again and calculated wholly in PBEsol, with a U of 3.32 eV on Co. Its volume there is 0.1% smaller. That gives a mean electronic permittivity of 5.88 and a static one of 32.2, with the lowest vibration at 36 cm⁻¹."], "on_the_method": {"caveats": ["Our DFT code calculated the vibrations at Γ and the Born charges in r²SCAN, from the forces and the Berry phases with atoms moved, for the relaxed crystal, in its magnetic order and averaged over that order's domains. Perturbation theory here doesn't take that functional with spin, so the electronic permittivity is HSE06's, on the same structure. The field's k-mesh was a little too coarse. So the response is corrected by half of the change that PBEsol+U shows from that mesh to a converged one, since HSE06's electronic permittivity changed by about that share in our tests. Uncorrected, its mean is 4.79. In our tests HSE06's electronic permittivity was 5% below the measured one in MnO, and 7 to 25% below PBEsol+U's in four oxides."]}}, "run_times": {"this_calculation": ["Our DFT code, r²SCAN finite-difference Γ-point phonons with their ground state (36 atoms, 32 k-points, spin-polarised): 40 min on 16 vCPUs (AMD EPYC).", "Our DFT code, r²SCAN single point with Berry-phase polarisation, 31 runs (36 atoms, 72 k-points, spin-polarised): 4.0 to 12 min each on 16 vCPUs, summing to 3.3 h.", "Our DFT code, HSE06 single point (36 atoms, 12 k-points, spin-polarised): 70 s on 16 vCPUs (Intel Xeon).", "Our DFT code, HSE06 DFPT permittivity and Born charges with their ground state (36 atoms, 12 k-points, spin-polarised): 33 min on 32 vCPUs (AMD EPYC).", "Our DFT code, PBEsol+U single point, 2 runs (36 atoms, 24 k-points, spin-polarised): 23 to 32 s each on 4 vCPUs (AMD EPYC).", "Our DFT code, PBEsol+U single point, 2 runs (36 atoms, 90 k-points, spin-polarised): 22 to 64 s each on 16 vCPUs (Intel Xeon).", "Our DFT code, PBEsol+U search for the lowest filling of the orbitals (36 atoms, 12 k-points, spin-polarised, light settings): 2.6 min on 4 vCPUs (AMD EPYC).", "Our DFT code, PBEsol+U single point with band energies, 6 runs (36 atoms, 90 k-points, spin-polarised): from 23 s to 75 s (both of those: bands at 14 k-points) on 16 vCPUs, summing to 5.1 min.", "Our DFT code, PBEsol+U DFPT permittivity and Born charges with their ground state, 2 runs (36 atoms, spin-polarised): 2.4 min (12 k-points) and 5.7 min (32 k-points, 32-point k-mesh for the field's response in a reduced basis) on 16 vCPUs (AMD EPYC).", "Our DFT code, PBEsol+U relaxation (36 atoms, 24 k-points, spin-polarised, 5 steps): 28 s on 16 vCPUs (Intel Xeon).", "Our DFT code, PBEsol+U DFPT Γ-point phonons, permittivity and Born charges with their ground state (36 atoms, 32 k-points, 32-point k-mesh for the field's response in a reduced basis, spin-polarised): 74 min on 16 vCPUs (AMD EPYC).", "Together these used 105 vCPU-hours."]}}